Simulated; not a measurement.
{"material": "amorphous Si₀.₉Ba₀.₁O₁.₉ on InAlAs₂", "family": "amorphous insulators on silicon, germanium and other cubic channels", "design": {"channel": "InAlAs2", "host": "Si", "guest": "Ba", "share": 0.1, "nitrogen": 0}, "what": "one cell of amorphous Si₀.₉Ba₀.₁O₁.₉", "formula": "Ba4O74Si35", "method": "Quenched from the melt with the learned potential PET-MAD, which also gave the vibrations, and relaxed with its cell in r²SCAN (our DFT code). The gap with vibrations is from one snapshot, so its difference from the gap at rest is noisy. A gap is at Γ. It passes over one filled level for every 20 anions, and up to as many empty ones that are spread over fewer than ten atoms. The optical permittivity is from r²SCAN in VASP.", "check_against_measurements": {"summary": "This method failed its check, against internal photoemission from one group on 12 channels and photoemission from seven groups on silicon. Between channels, a change in the insulator's conduction edge over the channel's valence edge was 0.68 eV off (root mean square), where 0.5 was allowed and predicting no change gives 0.70. A change of insulator was 0.69 eV off for electrons, against 0.64, and 0.87 for holes, against 0.92. Without silica, both were about twice as far off as predicting no change. Against internal photoemission, the conduction edges of insulators other than silica lay 0.5 eV too low on silicon, on average, and 0.5 eV too high on germanium. Barriers for holes were 0.7 eV too high on average, and Al₂O₃'s and HfO₂'s on silicon 0.9 to 2.3 eV too high. Nine of the alloy channels weren't compared, SiGe among them. The channel's gap, which the barrier for electrons subtracts, is unchecked, as are the density, the permittivity and the bonds.", "properties": {}}, "caveats": ["By our own rule, a cell is partly crystallised if its cations' strongest Bragg peak is over half a perfect crystal's. Glassy ones have 0.15 to 0.4 of it, and some lie between.", "The hybrid's gaps of these glasses can miss those of real films by about 2 eV either way. Silica's is 9.9 eV against a measured 8.9 (Afanas'ev and Stesmans, 2000)."], "quench_ps": 13.8, "partly_crystallised": false, "density_g_cm3": 2.636, "optical_permittivity_zz": 2.258, "gap_ev": {"r2scan": 4.988, "hse06": 6.013, "dielectric_dependent_pbe0": 8.649, "dielectric_dependent_pbe0_with_vibrations": 8.363}, "cations": {"Ba": {"anions_around": 4.75, "median_bond_angstrom": 2.656}, "Si": {"anions_around": 4.029, "median_bond_angstrom": 1.624}}, "largest_force_left_ev_angstrom": 0.039, "structure_from_learned_potential": {"lattice_angstrom": [[12.015, 0.0, 0.0], [0.0, 12.015, 0.0], [0.0, 0.0, 12.015]], "sites_fractional": [["O", 0.7321, 0.8733, 0.5607], ["O", 0.6063, 0.9493, 0.1779], ["O", 0.6536, 0.1113, 0.3162], ["Si", 0.2888, 0.5221, 0.4345], ["O", 0.2053, 0.076, 0.2384], ["Si", 0.0486, 0.2714, 0.1302], ["Si", 0.4337, 0.4872, 0.232], ["O", 0.7213, 0.8952, 0.3476], ["O", 0.5202, 0.9576, 0.5405], ["O", 0.2516, 0.5965, 0.9568], ["O", 0.3706, 0.5876, 0.7823], ["O", 0.0899, 0.2391, 0.0044], ["O", 0.7143, 0.3093, 0.2261], ["O", 0.5104, 0.9471, 0.9135], ["O", 0.9236, 0.4285, 0.561], ["Si", 0.4583, 0.6877, 0.341], ["Si", 0.2536, 0.3506, 0.8258], ["Si", 0.62, 0.999, 0.8538], ["O", 0.6517, 0.3042, 0.5974], ["Si", 0.9947, 0.5127, 0.1193], ["O", 0.3303, 0.6567, 0.3686], ["Si", 0.0624, 0.7437, 0.8251], ["Si", 0.2237, 0.2543, 0.0408], ["Si", 0.4886, 0.8861, 0.1795], ["O", 0.0185, 0.9587, 0.2186], ["O", 0.0487, 0.2678, 0.6433], ["O", 0.8011, 0.1784, 0.9437], ["O", 0.3594, 0.5656, 0.5504], ["Si", 0.9359, 0.0443, 0.1578], ["O", 0.9321, 0.0212, 0.0254], ["O", 0.4409, 0.2833, 0.5477], ["O", 0.159, 0.5376, 0.4067], ["Ba", 0.7753, 0.5822, 0.5913], ["O", 0.4695, 0.8129, 0.292], ["O", 0.9526, 0.9988, 0.6042], ["O", 0.2961, 0.1417, 0.0521], ["Si", 0.9198, 0.5242, 0.8646], ["O", 0.3941, 0.9814, 0.1705], ["Si", 0.6784, 0.4676, 0.9146], ["O", 0.6791, 0.4535, 0.0497], ["O", 0.5445, 0.631, 0.6718], ["Ba", 0.0464, 0.7063, 0.3358], ["O", 0.1127, 0.8566, 0.541], ["O", 0.4823, 0.8025, 0.0739], ["O", 0.5223, 0.6862, 0.4631], ["Si", 0.0212, 0.9418, 0.5013], ["Si", 0.1428, 0.1843, 0.6945], ["Si", 0.7486, 0.2132, 0.5704], ["Ba", 0.324, 0.88, 0.4961], ["O", 0.1142, 0.0572, 0.7254], ["O", 0.734, 0.9732, 0.9247], ["O", 0.6138, 0.2476, 0.0436], ["Si", 0.6379, 0.9681, 0.596], ["O", 0.1716, 0.685, 0.7687], ["Si", 0.5541, 0.343, 0.5143], ["Si", 0.4901, 0.5906, 0.5534], ["O", 0.2551, 0.3927, 0.5153], ["O", 0.2889, 0.3397, 0.9572], ["O", 0.8131, 0.7058, 0.4426], ["O", 0.9684, 0.5002, 0.9854], ["O", 0.2351, 0.7291, 0.1161], ["O", 0.6315, 0.9511, 0.7316], ["O", 0.981, 0.1702, 0.1872], ["O", 0.3464, 0.5303, 0.1391], ["Si", 0.4558, 0.8286, 0.9443], ["Si", 0.6882, 0.2388, 0.3396], ["O", 0.9803, 0.3816, 0.1636], ["O", 0.5678, 0.5282, 0.8675], ["O", 0.9663, 0.6457, 0.8209], ["O", 0.5107, 0.3903, 0.1786], ["O", 0.8427, 0.2473, 0.6604], ["Si", 0.3202, 0.3092, 0.5969], ["O", 0.5821, 0.3044, 0.3899], ["Si", 0.7946, 0.837, 0.446], ["O", 0.3454, 0.3472, 0.7268], ["Si", 0.6751, 0.2249, 0.9249], ["O", 0.9394, 0.4204, 0.7787], ["O", 0.1818, 0.2955, 0.167], ["Si", 0.9371, 0.3456, 0.6636], ["O", 0.3691, 0.4489, 0.3447], ["O", 0.7838, 0.5396, 0.8684], ["O", 0.7846, 0.239, 0.4377], ["O", 0.5603, 0.4786, 0.5229], ["Si", 0.6987, 0.9956, 0.2635], ["O", 0.6055, 0.1344, 0.8544], ["O", 0.1783, 0.2414, 0.8099], ["Si", 0.1257, 0.984, 0.3008], ["O", 0.5135, 0.5939, 0.2612], ["Si", 0.6298, 0.3525, 0.128], ["O", 0.9203, 0.888, 0.4275], ["O", 0.2043, 0.9424, 0.0651], ["O", 0.0761, 0.0389, 0.4173], ["O", 0.3213, 0.8242, 0.9293], ["O", 0.912, 0.0392, 0.8123], ["Si", 0.2411, 0.5951, 0.0897], ["Si", 0.2443, 0.5865, 0.8248], ["Si", 0.4985, 0.6207, 0.7999], ["Si", 0.9995, 0.9834, 0.7286], ["O", 0.1296, 0.5349, 0.1289], ["Ba", 0.0642, 0.3502, 0.4119], ["O", 0.5117, 0.7368, 0.8639], ["O", 0.6827, 0.3437, 0.861], ["O", 0.1874, 0.4662, 0.803], ["O", 0.0189, 0.8542, 0.7638], ["O", 0.1934, 0.8743, 0.3226], ["O", 0.7036, 0.0891, 0.5794], ["Si", 0.2149, 0.8187, 0.015], ["Si", 0.8453, 0.0511, 0.9274], ["O", 0.1019, 0.783, 0.949], ["O", 0.2459, 0.1935, 0.6063], ["Si", 0.2774, 0.0341, 0.1321], ["O", 0.8105, 0.0316, 0.1995], ["O", 0.9318, 0.5978, 0.1928]]}, "structure_after_r2scan": {"lattice_angstrom": [[11.985, -0.096, -0.102], [-0.096, 11.815, 0.157], [-0.102, 0.157, 12.088]], "sites_fractional": [["O", 0.7288, 0.8697, 0.5634], ["O", 0.6071, 0.9521, 0.1718], ["O", 0.6539, 0.1098, 0.3149], ["Si", 0.2905, 0.5192, 0.4305], ["O", 0.2093, 0.0721, 0.2349], ["Si", 0.0504, 0.2735, 0.1306], ["Si", 0.4341, 0.4857, 0.2313], ["O", 0.7124, 0.8902, 0.3493], ["O", 0.5149, 0.9489, 0.5446], ["O", 0.2495, 0.5977, 0.9532], ["O", 0.3667, 0.5929, 0.7785], ["O", 0.0877, 0.2512, 0.0033], ["O", 0.7128, 0.3139, 0.2294], ["O", 0.5081, 0.9513, 0.9106], ["O", 0.9298, 0.4273, 0.5637], ["Si", 0.461, 0.688, 0.3382], ["Si", 0.2587, 0.3543, 0.8272], ["Si", 0.6203, 0.9994, 0.8525], ["O", 0.662, 0.3082, 0.5969], ["Si", 0.9939, 0.5132, 0.1189], ["O", 0.333, 0.6538, 0.364], ["Si", 0.059, 0.7446, 0.8202], ["Si", 0.2232, 0.2625, 0.0398], ["Si", 0.4888, 0.8864, 0.1719], ["O", 0.0205, 0.9512, 0.2213], ["O", 0.0558, 0.2696, 0.6567], ["O", 0.8027, 0.178, 0.9475], ["O", 0.3605, 0.5657, 0.5475], ["Si", 0.9372, 0.0384, 0.1591], ["O", 0.931, 0.0151, 0.028], ["O", 0.4466, 0.2798, 0.5581], ["O", 0.1596, 0.5339, 0.403], ["Ba", 0.7785, 0.5765, 0.5978], ["O", 0.4703, 0.8147, 0.2863], ["O", 0.9573, 0.0132, 0.6024], ["O", 0.2935, 0.1477, 0.0482], ["Si", 0.9163, 0.5212, 0.8653], ["O", 0.394, 0.9809, 0.1574], ["Si", 0.6756, 0.4709, 0.9155], ["O", 0.6769, 0.4569, 0.0498], ["O", 0.5438, 0.6326, 0.6708], ["Ba", 0.0372, 0.7063, 0.3402], ["O", 0.1033, 0.8564, 0.5423], ["O", 0.4827, 0.7999, 0.0696], ["O", 0.5255, 0.6888, 0.4603], ["Si", 0.018, 0.9488, 0.501], ["Si", 0.1492, 0.1819, 0.7054], ["Si", 0.7525, 0.2112, 0.5698], ["Ba", 0.3194, 0.8636, 0.5045], ["O", 0.1156, 0.0533, 0.7372], ["O", 0.7334, 0.97, 0.9253], ["O", 0.616, 0.2455, 0.0461], ["Si", 0.6344, 0.9634, 0.5977], ["O", 0.1691, 0.6908, 0.7645], ["Si", 0.5579, 0.3415, 0.5172], ["Si", 0.4916, 0.5918, 0.5519], ["O", 0.2603, 0.3881, 0.514], ["O", 0.292, 0.3515, 0.9593], ["O", 0.8169, 0.7061, 0.4479], ["O", 0.9638, 0.4966, 0.9867], ["O", 0.2359, 0.7314, 0.1104], ["O", 0.6325, 0.9493, 0.7331], ["O", 0.9857, 0.1656, 0.1847], ["O", 0.3473, 0.532, 0.1373], ["Si", 0.4535, 0.8298, 0.941], ["Si", 0.6876, 0.2387, 0.3416], ["O", 0.9806, 0.3805, 0.1682], ["O", 0.5635, 0.5295, 0.8676], ["O", 0.9661, 0.6418, 0.8169], ["O", 0.5089, 0.3883, 0.1776], ["O", 0.8493, 0.239, 0.6599], ["Si", 0.325, 0.3081, 0.6019], ["O", 0.5822, 0.3007, 0.3946], ["Si", 0.7904, 0.8378, 0.4493], ["O", 0.3492, 0.3533, 0.7287], ["Si", 0.6764, 0.2251, 0.9284], ["O", 0.9326, 0.4168, 0.7813], ["O", 0.1846, 0.297, 0.1665], ["Si", 0.9411, 0.3428, 0.6679], ["O", 0.3695, 0.4448, 0.3432], ["O", 0.7812, 0.5434, 0.867], ["O", 0.7873, 0.2382, 0.4378], ["O", 0.5614, 0.4793, 0.5239], ["Si", 0.6977, 0.9938, 0.2627], ["O", 0.6082, 0.1367, 0.8528], ["O", 0.1917, 0.236, 0.8192], ["Si", 0.1293, 0.9814, 0.3021], ["O", 0.5161, 0.5929, 0.2625], ["Si", 0.6279, 0.3527, 0.1284], ["O", 0.9113, 0.9014, 0.4297], ["O", 0.1985, 0.9462, 0.058], ["O", 0.0795, 0.042, 0.4131], ["O", 0.3188, 0.8293, 0.9251], ["O", 0.9101, 0.041, 0.8133], ["Si", 0.2412, 0.5959, 0.0859], ["Si", 0.2411, 0.5898, 0.8219], ["Si", 0.4959, 0.6238, 0.7971], ["Si", 0.9954, 0.987, 0.729], ["O", 0.1294, 0.5337, 0.1245], ["Ba", 0.0651, 0.3423, 0.4167], ["O", 0.5086, 0.741, 0.8596], ["O", 0.6823, 0.3465, 0.8638], ["O", 0.1853, 0.4665, 0.7986], ["O", 0.0066, 0.8529, 0.7576], ["O", 0.1947, 0.8698, 0.3294], ["O", 0.6982, 0.0878, 0.5766], ["Si", 0.2125, 0.8222, 0.0089], ["Si", 0.8456, 0.0495, 0.9286], ["O", 0.0992, 0.7847, 0.9424], ["O", 0.2495, 0.1906, 0.6162], ["Si", 0.2757, 0.0353, 0.1261], ["O", 0.813, 0.0277, 0.2039], ["O", 0.9325, 0.6004, 0.1884]]}, "run_times": ["r²SCAN and HSE06 on the channel's crystal in our DFT code (8 atoms): 322 s on 16 vCPUs (Intel Xeon).", "melt, quench and vibrations of the glass with PET-MAD, 6 runs (113 atoms): 2,093 to 2,197 s each on 4 vCPUs (AMD EPYC).", "r²SCAN relaxation of the glass in our DFT code, 6 runs (113 atoms): 228 to 357 s each on 16 vCPUs (AMD EPYC, Intel Xeon).", "levels of the glass in our DFT code, once with HSE06 and twice with dielectric-dependent PBE0, 6 runs (113 atoms): 229 to 503 s each on 16 vCPUs (AMD EPYC, Intel Xeon).", "melt and quench of the insulator on the channel with PET-MAD, 10 runs (254 atoms): 744 to 1,403 s each on 16 vCPUs (AMD EPYC, Intel Xeon).", "r²SCAN relaxation of the stack in our DFT code, 10 runs (254 atoms): 277 to 635 s each on 16 vCPUs (AMD EPYC, Intel Xeon)."]}